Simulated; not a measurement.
{"step": "Ti(NH2)Br3* → Ti(NH)Br3* + H*", "face": "TiN(100)", "about": "Part of a network of reactions for the thermal atomic layer deposition of TiN on itself. The slab was cut from the crystal at rev-vdW-DF2's lattice (a = 4.230 Å), and is 6.4 Å thick, with its lowest 50% of atoms held and N and Ti outermost. In rev-vdW-DF2 it had the lowest surface energy of 6 endings with the film's own formula, of 6 low-index faces that aren't polar, each in its smallest cell. In rev-vdW-DF2's tests of this slab with Cl, CO and an adatom, a finer k-mesh than the energies' moved an energy of adsorption by up to 0.03 eV (1.4%), a wider cell (where the site was the same) by 0.010 eV (0.5%), and more held layers by 0.12 eV (6.2%), where the percentages are of those energies' mean size. Its low work function can bring the program's warning of density in the vacuum, but 7.5 Å more vacuum moved the energies of NH₃, NH₂ and Br by under 0.001 eV (0.1% of their binding). Vibrations are taken on a rigid slab, so by the reduced mass the stretch of a bond to one of its N, other than H's, can be a quarter or more too low.", "method": "Plane-wave PAW DFT in our DFT code. rev-vdW-DF2 made the structures and vibrations, from starts that learned potentials proposed, and r²SCAN+rVV10, optB88-vdW and RPBE are single points on those structures. optB88-vdW is close kin to rev-vdW-DF2, so their agreement shows little, and RPBE has no dispersion, so it binds large fragments too weakly. A star marks what is adsorbed. Each fragment is alone in its cell on a clean face, where a film that grows is crowded and rough. Energies are electronic, with no zero-point energy unless they say so. The slab is Ti48N48, with its lowest 48 atoms held, in a cell of 1.07 nm² by 25 Å, with a dipole correction. Its k-mesh is 2×2 shifted for structures and 3×3 for energies, which are extrapolated from a Gaussian smearing of 0.2 eV. Each energy had a search for lower electronic states. rev-vdW-DF2's also tested for a magnet, and the other methods have spin only where it found one. Wavenumbers are with the slab held still, so by the reduced mass the stretch of a bond to one of its atoms is too low, by up to about half where that atom is much the lighter. Reactants and products are each at their lowest found, and apart, from runs that aren't among those timed here. Atoms count as bonded within 1.22 times the sum of their covalent radii plus 0.1 Å, and hollows of different stacking aren't told apart.", "search": "The learned potential PET-MAD began 18 scans and 40 guesses with the bonds half made, and refined the lowest, which it also tried at 24 other places. Another learned potential climbed from 32 copies of the lowest tops. DFT tried 1 of the lowest paths, and a lower one may exist. Moves between sites and conformers are taken to be faster than the step. One calculator jumped between all these structures, which is the likely cause of any warning on its trajectory's energy.", "known_errors": ["Against 15 barriers of small molecules on Ru, Rh, Ir and NiAl, derived from measurements (three are those of functionals that match molecular beams, one of them RPBE), the mean absolute error was 0.41 eV (46% of the mean size) in rev-vdW-DF2, 0.50 (55%) in r²SCAN+rVV10, 0.35 (39%) in optB88-vdW and 0.16 (18%) in RPBE. On average rev-vdW-DF2 put the 7 from the gas 0.56 eV (77%) too low, the 5 splittings on the surface 0.29 eV (31%) too low and the 3 recombinations 0.28 eV (22%) too high. In rev-vdW-DF2, 29 differences between them of over 0.2 eV (0.87 on average) were 58% off, and 86% had the right sign. So rev-vdW-DF2 missed our pass mark (0.2 eV and 25%, with differences under 50% off and 85% right in sign). RPBE met it. Trends between faces are barely tested. No measured case had a halogen, a precursor or a large ligand, or was on Mo or a silicide.", "In all 26 whole reactions that were checked against tabulated enthalpies (of metal halides, carbonyls and RuO₄), all four methods put the way from the gaseous precursor to the film too far uphill, by a mean 1.6 to 1.9 eV a molecule (47% to 57% of the mean size). Their spread doesn't show this error, and how it's shared among the steps is unknown.", "A random 162 steps were searched again on PET-MAD alone, about three times as hard and from another seed. In rev-vdW-DF2 its top was over 0.1 eV lower (about 14% of a typical barrier) in 24, and that much higher in 11. Only 10 of the lower ones were converged saddles that lead to the products, and those were at most 0.5 eV lower.", "As a test of the program alone, VASP made r²SCAN+rVV10 single points on the same structures for 1099 steps of smaller fragments without spin. Its barriers differed from our DFT code's by a mean 0.004 eV (0.6% of their mean size), and by at most 0.03."], "outcome": "The top is a saddle that was converged on DFT's forces, with a negative curvature along its mode. DFT relaxations from its two sides gave the structures before and after it. Those could stop at 0.05 eV/Å, so either may be a shelf and no true minimum.", "top_above_the_reactants_eV": {"rev-vdW-DF2": 1.33, "r²SCAN+rVV10": 1.38, "optB88-vdW": 1.4, "RPBE": 1.42, "range": "0.09 eV, 7% of their mean size (0.07 eV without RPBE)"}, "reaction_energy_eV": {"rev-vdW-DF2": 0.82, "r²SCAN+rVV10": 0.67, "optB88-vdW": 0.71, "RPBE": 0.76, "range": "0.15 eV, 20% of their mean size (0.15 eV without RPBE)", "signs": "agree"}, "rates": {"about": "By transition-state theory, at kT/h over the highest in free energy of the top and the two sides, with no tunnelling, diffusion or count of equivalent paths. Where two fragments meet, a constant is per site, and is to be multiplied by both coverages. The adsorbate's atoms vibrate harmonically on a rigid slab, with imaginary modes and those under 50 cm⁻¹ raised to that, which understates the entropy of what is loosely bound.", "°C": [200, 300, 400], "forward": {"rev-vdW-DF2_zero_point_change_to_the_top_eV": -0.16, "rev-vdW-DF2_prefactor_over_the_top_at_300_°C_per_s": "4.9e+12", "log10_rate_constant_per_s": {"rev-vdW-DF2": [0.2, 2.4, 4.0], "r²SCAN+rVV10": [-0.3, 2.0, 3.6], "optB88-vdW": [-0.5, 1.9, 3.5], "RPBE": [-0.7, 1.7, 3.4], "range": [0.9, 0.7, 0.6], "range_without_RPBE": [0.7, 0.5, 0.5]}}, "backward": {"rev-vdW-DF2_zero_point_change_to_the_top_eV": 0.02, "rev-vdW-DF2_prefactor_over_the_top_at_300_°C_per_s": "3.8e+12", "log10_rate_constant_per_s": {"rev-vdW-DF2": [6.8, 7.8, 8.5], "r²SCAN+rVV10": [4.8, 6.1, 7.1], "optB88-vdW": [5.1, 6.4, 7.3], "RPBE": [5.3, 6.6, 7.4], "range": [2.0, 1.7, 1.4], "range_without_RPBE": [2.0, 1.7, 1.4]}}}, "in_rev-vdW-DF2": {"apart": {"Ti(NH2)Br3*": "Ti to 1 N and 4 Ti; Br to 1 Ti (×3); N to 1 Ti", "Ti(NH)Br3*": "Ti to 1 N and 4 Ti; Br to 1 Ti (×3); N to 1 Ti", "H*": "H to 1 Ti"}, "along_the_path": {"before": {"eV_against_the_top_on_the_structures_mesh": -1.34, "parting_N5–H7_Å": 1.02, "bonded": "Ti to 1 N and 4 Ti; Br to 1 Ti (×3); N to 1 Ti"}, "top": {"eV_against_the_top_on_the_structures_mesh": 0.0, "parting_N5–H7_Å": 1.4, "bonded": "Ti to 1 N and 4 Ti; Br to 1 Ti (×3); N to 1 Ti; H to 1 N and 1 Ti"}, "after": {"eV_against_the_top_on_the_structures_mesh": -0.34, "parting_N5–H7_Å": 2.16, "bonded": "Ti to 1 N and 4 Ti; Br to 1 Ti (×3); N to 1 Ti; H to 1 N"}}, "at_the_top": {"bonds_to_the_slab_Å": {"Ti1–N(s)": [1.95], "Ti1–Ti(s)": [2.94, 3.0, 3.1, 3.11], "Br2–Ti(s)": [2.71], "Br3–Ti(s)": [2.71], "Br4–Ti(s)": [2.67], "N5–Ti(s)": [2.08], "H7–N(s)": [1.28], "H7–Ti(s)": [2.06]}, "own_bonds_Å": {"Ti1–Br2": 2.57, "Ti1–Br3": 2.54, "Ti1–Br4": 2.64, "Ti1–N5": 1.91, "N5–H6": 1.02}, "bader_charge_e": -0.68, "bader_charges_e": {"Ti1": 1.72, "Br2": -0.61, "Br3": -0.61, "Br4": -0.64, "N5": -1.31, "H6": 0.36, "H7": 0.42}, "work_function_eV": {"clean": 3.17, "with_it": 4.25}, "d_band_centre_of_the_bonded_atoms_when_clean_eV": 0.79, "largest_move_of_a_slab_atom_Å": 0.21, "wavenumbers_cm-1": "1469i 51 64 78 98 106 113 117 129 151 210 268 314 336 461 523 638 672 1129 1419 3401", "structure_Å": "Ti1 0.00 0.00 2.04; Br2 -0.76 2.38 2.64; Br3 0.56 -2.40 2.66; Br4 -2.49 -0.64 2.64; N5 1.79 0.67 1.98; H6 2.51 0.78 2.71; H7 1.68 1.80 1.17; Ti(s) -0.62 2.06 -0.05; Ti(s) -2.26 -0.56 -0.02; Ti(s) 0.30 -2.28 -0.03; Ti(s) 2.08 0.18 -0.02; N(s) -0.11 -0.10 0.10; N(s) 1.56 2.43 0.06"}}, "run_times": ["a search for a fragment's poses with the learned potential PET-MAD (103 atoms): 358 s on 16 vCPUs (AMD EPYC).", "a search for a step's saddles with the learned potential PET-MAD (103 atoms): 1,607 s on 16 vCPUs (Intel Xeon).", "rev-vdW-DF2 search for a saddle and its ends in our DFT code, with the learned potential PET-MAD choosing the steps (103 atoms): 807 s on 16 vCPUs (Intel Xeon).", "rev-vdW-DF2 relaxation of a slab in our DFT code (96 atoms): 72 s on 16 vCPUs (Intel Xeon).", "rev-vdW-DF2 single point on a slab in our DFT code, with a search for lower electronic states, 3 runs (96 to 103 atoms): 53 to 339 s each on 16 vCPUs (AMD EPYC, Intel Xeon).", "r²SCAN+rVV10 single point on a slab in our DFT code, with a search for lower electronic states, 2 runs (96 to 103 atoms): 141 to 199 s each on 16 vCPUs (AMD EPYC).", "optB88-vdW single point on a slab in our DFT code, with a search for lower electronic states, 2 runs (96 to 103 atoms): 53 to 86 s each on 16 vCPUs (AMD EPYC, Intel Xeon).", "RPBE single point on a slab in our DFT code, with a search for lower electronic states, 2 runs (96 to 103 atoms): 61 to 125 s each on 16 vCPUs (Intel Xeon).", "searches for saddles and their ends with a learned potential, and not DFT (103 atoms): 24 s on one shared H100.", "rev-vdW-DF2 force constants of an adsorbate by finite differences in our DFT code, 2 runs (103 atoms): 286 to 554 s each on 16 vCPUs (AMD EPYC, Intel Xeon)."]}